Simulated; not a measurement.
{"formula": "Ba2PtAu3In4", "space_group": "P-4m2", "property": "optical response and colour of a metal", "method": {"name": "r²SCAN", "program": "dft", "known_error": "In our tests on 21 metals, its reflectance near 633 nm missed the measured one by 4 percentage points in the median, but by 19 to 28 in copper, TiN and AuAl₂, and in an earlier test by 38 in VN."}, "notes": ["The spectrum is that of independent particles, without local fields or spin–orbit coupling. The free electrons' damping isn't calculated, but taken as 0.1 eV. The transitions between bands are smeared by 0.1 eV, and their lifetimes, which would smooth peaks and dips, are left out.", "A reflectance is a flat surface's at normal incidence, and the colour is that of its mirror reflection in daylight. They and ε are means over polarisations. The film is free-standing and has that mean ε, and the sunlight is AM1.5G. The sphere is far smaller than the wavelength, and a value for a range is a mean over photon energy.", "r²SCAN puts the filled d bands of Au too high, so any transitions from them begin too low, in a true metal by some tenths of an eV.", "The lowest plasmon is taken as the first energy at which ε₁ rises through zero with an ε₂ under 2, or under 5 if that zero is sharp. The strongest peak of energy loss can lie far higher. Over 8 eV ε₁ often grazes zero, so the plasmon can be many eV wide, and another zero could have counted. Its energy hasn't been tested against measurement."], "structure": {"cell": {"a": 4.858, "c": 11.003}, "sites": [["Ba", "2g", 0, 0.5, 0.239], ["Pt", "1a", 0, 0, 0], ["Au", "1b", 0.5, 0.5, 0], ["Au", "2g", 0, 0.5, 0.6328], ["In", "1c", 0.5, 0.5, 0.5], ["In", "1d", 0, 0, 0.5], ["In", "2g", 0, 0.5, 0.8853]], "relaxed_in": "r²SCAN", "starting_structure": "a calculated one from the Alexandria database"}, "values": {"unscreened_plasma_energy_of_free_electrons_eV": 4.44, "least_unscreened_plasma_energy_over_polarisations_eV": 3.53, "polarisation_of_plasmon_and_onset": "across c", "lowest_plasmon_eV": 9.96, "interband_onset_eV": null, "reflectance_percent": {"450 nm": 55, "550 nm": 68, "633 nm": 69, "650 nm": 69}, "permittivity_at_633_nm": {"ε1": -13, "ε2": 15}, "interband_ε2": {"0.5 eV": 72, "0.75 eV": 49, "1 eV": 38, "1.25 eV": 28, "1.5 eV": 26, "2 eV": 14, "3 eV": 5.6, "5 eV": 5.7}, "plasmonic_quality_−ε1/ε2_at_633_nm": 0.86, "colour_CIELAB": {"L*": 85, "a*": -1, "b*": 11, "C*": 11}, "sunlight_absorbed_by_an_opaque_piece_percent": 34, "daylight_through_a_10_nm_film_percent": 34, "width_of_hyperbolic_range_eV": 0.0, "absorption_of_a_small_sphere_in_water_um2_per_um3": {"400 to 700 nm": 27, "700 to 1350 nm": 4.6}, "mean_interband_ε2_from_800_to_2500_nm": 40}, "ground_state": {"method": "r²SCAN", "program": "dft", "energy_above_hull_meV_per_atom": 26, "magnetic_order": "none"}, "notes_on_the_results": {"notes": ["The free electrons' plasma energy is 4.44 eV (4.8 across c and 3.5 along c). The plasmon is given for light polarised across c, where the crystal conducts best. With the transitions between bands, the lowest plasmon lies at 9.96 eV, where that polarisation's ε₁ rises through zero and ε₂, with the free electrons' part, is 1.3.", "For light polarised across c, the ε₂ of the transitions between bands is already over 1 at 0.3 eV, the lowest energy that is looked at, so no onset is given. A clear window, in which it stays under 1 just above the plasmon, is looked for only where the plasmon lies under 5 eV.", "At 633 nm, depending on the polarisation, it reflects 73% across c and 63% along c, a contrast of 10 points.", "The absorption of a small sphere of it in water has no strong, clear peak between 0.5 and 5 eV, but rises to 74 μm² per μm³ by 5 eV. The sphere's plasmon needs ε₁ near −3.5 and a small ε₂.", "From 3.07 eV to 4.57 eV, ε₁ is negative for one polarisation and positive for another. But to count as hyperbolic it has to be larger in size than ε₂ in both, and no such range is 0.05 eV wide. Within that stretch it comes nearest at 3.67 eV, where ε is −1.5 + 5.0i across c and 1.8 + 6.1i along c."]}, "run_times": {"this_property": ["r²SCAN single point with independent-particle optics (10 atoms, 256 k-points, 128-point k-mesh for the optics, 164 bands, k·p interpolation between the k-points): 3.8 min on 4 vCPUs (Intel Xeon)."]}}